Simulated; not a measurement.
{"formula": "KSbSiS4", "space_group": "P2_1/c", "property": "electric field gradients and quadrupole couplings", "method": {"name": "r²SCAN+rVV10", "program": "dft", "known_error": "In our tests on 74 crystals, 83 quadrupole couplings of various elements lay typically 10% from the measured ones, and within 25% four times in five, though small ones can be far off."}, "notes": ["The gradients are for atoms at rest. Vzz is the tensor's principal value of largest size. A coupling is the size of eQVzz/h, for the isotope's tabulated quadrupole moment Q (Stone, IAEA, INDC(NDS)-0833, 2021). A site's number counts its element's sites in the structure's order.", "Spin–orbit coupling is left out, which can move the gradients at and beside Sb. In our tests it moved some heavy elements' by next to nothing, and Bi's in Bi₂Se₃ by over half.", "The remaining notes are on the crystal's structure and ground state.", "The gap in r²SCAN+rVV10 is typically 20 to 30% too narrow, by our tests."], "caution": "Some of these results are doubtful; see the notes after them.", "structure": {"cell": {"a": 6.41, "b": 6.835, "c": 17.177, "beta": 108.58}, "sites": [["K", "4e", 0.2031, 0.2392, 0.4631], ["Sb", "4e", 0.2628, 0.1545, 0.2173], ["Si", "4e", 0.3046, 0.7291, 0.8481], ["S", "4e", 0.0837, 0.7224, 0.4157], ["S", "4e", 0.1137, 0.6868, 0.7204], ["S", "4e", 0.4933, 0.0163, 0.1348], ["S", "4e", 0.492, 0.5158, 0.1231]], "relaxed_in": "r²SCAN+rVV10", "starting_structure": "a guess, made by putting other elements into another crystal's structure, and relaxing or resizing it with learned potentials"}, "values": {"sites": {"K": {"Vzz_1e21_V_per_m2": 1.17, "asymmetry": 0.4, "isotope": "39K", "quadrupole_coupling_size_MHz": 1.7, "highest_NQR_line_MHz": 0.872}, "Sb": {"Vzz_1e21_V_per_m2": -14.8, "asymmetry": 0.09, "Vzz_axis": "at 44° to its shortest bond (to S)", "isotope": "121Sb", "quadrupole_coupling_size_MHz": 194, "highest_NQR_line_MHz": 58.1}, "Si": {"Vzz_1e21_V_per_m2": -2.02, "asymmetry": 0.69}, "S1": {"Vzz_1e21_V_per_m2": -10.9, "asymmetry": 0.59, "isotope": "33S", "quadrupole_coupling_size_MHz": 18.3, "highest_NQR_line_MHz": 9.68}, "S2": {"Vzz_1e21_V_per_m2": -11.7, "asymmetry": 0.77, "isotope": "33S", "quadrupole_coupling_size_MHz": 19.7, "highest_NQR_line_MHz": 10.8}, "S3": {"Vzz_1e21_V_per_m2": -11.4, "asymmetry": 0.54, "isotope": "33S", "quadrupole_coupling_size_MHz": 19.1, "highest_NQR_line_MHz": 10.0}, "S4": {"Vzz_1e21_V_per_m2": 8.05, "asymmetry": 0.8, "isotope": "33S", "quadrupole_coupling_size_MHz": 13.5, "highest_NQR_line_MHz": 7.45}}}, "ground_state": {"method": "r²SCAN+rVV10", "program": "dft", "energy_above_hull_meV_per_atom": 0, "magnetic_order": "none"}, "notes_on_the_results": {"notes": ["Among the atoms of Sb, Vzz lies along 2 different directions.", "By Löwdin's projections, Sb's p orbital along the axis of Vzz holds 0.85 electrons, and the two across it 0.71 each on average. These counts move charge from anions to cations, so they compare only between sites with like neighbours, and to about 0.03 electron. In our tests an imbalance of under 0.2 electron followed the gradient poorly.", "Where the asymmetry is near 1, Vzz's sign and axis say little."]}, "run_times": {"this_property": ["r²SCAN+rVV10 single point with electric field gradients (28 atoms, 60 k-points): 18 s on 16 vCPUs (Intel Xeon).", "r²SCAN+rVV10 single point (28 atoms, 60 k-points): 33 s on 16 vCPUs (Intel Xeon).", "Together these used 14 vCPU-minutes."]}}